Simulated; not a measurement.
{"formula": "NpPtPH", "space_group": "P3m1", "property": "magnetic ground state among collinear orders", "method": {"name": "r²SCAN", "program": "dft", "known_error": "On compounds of Ce, Yb and the actinides in our tests, it told rightly whether a magnet has a net moment or is an antiferromagnet in 29 of 41, and gave moments to 30 of 43 that have no magnetic order."}, "notes": ["The moments are spins alone, and a site's is that within a sphere whose radius is about 0.4 of its atom's shortest bond.", "The values with spin–orbit coupling rest on a further run, with no atom moved and the spins started along c. All the others leave it out. A small change in an actinide's spin doesn't show that the coupling matters little.", "The polarisation is averaged over about 0.1 eV.", "A partly filled 5f shell has several states in r²SCAN, and a calculation can end in one that is up to 0.1 eV per atom above the lowest, with another gap and another ranking of the magnetic orders. In our tests, r²SCAN's volumes for metals with moments on uranium, plutonium or americium ran from 6% too small to 15% too large.", "The moments on neptunium are the spins alone, without the orbital moment, which opposes the spin and is usually as large or larger. The real moments on neptunium, and their order, may be quite different, and in many such metals they vanish.", "DFT can miss strong correlation in the 5f bands of neptunium, so the real states at the Fermi level may be quite different.", "r²SCAN can give a metal moments that are too large, or that the real one lacks, and can choose the wrong order."], "caution": "Some of these results are doubtful; see the notes after them.", "values": {"magnetic_order": "ferromagnetic", "kind_of_order_is_decided_in_this_method": true, "net_moment_μB_per_formula_unit": 3.84, "magnetisation_T": 0.73, "site_moments_μB": {"Np": 3.33, "P": -0.05}, "spin_polarisation_at_fermi_level_percent": 43, "with_spin_orbit": {"sizes_of_spin_moments_μB": {"Np": 3.16}, "net_spin_moment_μB_per_formula_unit": 3.66}, "without_it_on_the_same_k_points": {"sizes_of_spin_moments_μB": {"Np": 3.33}, "net_spin_moment_μB_per_formula_unit": 3.84}, "list_of_orders": [{"order": "parallel spins", "energy_meV_per_magnetic_atom": 0}, {"order": "spins opposed in none of the Np–Np pairs at 3.97 Å, 2/3 at 4.21 Å and 1/3 at 7.30 Å", "energy_meV_per_magnetic_atom": 4.5}, {"order": "spins opposed in all of the Np–Np pairs at 3.97 Å, none at 4.21 Å and none at 7.30 Å", "energy_meV_per_magnetic_atom": 6.0}, {"order": "spins opposed in none of the Np–Np pairs at 3.97 Å, 2/3 at 4.21 Å and 2/3 at 7.30 Å", "energy_meV_per_magnetic_atom": 8.1}]}, "structure": {"cell": {"a": 4.22, "c": 3.955}, "sites": [["Np", "1a", 0, 0, 0], ["Pt", "1b", "1/3", "2/3", 0.4864], ["P", "1c", "2/3", "1/3", 0.5462], ["H", "1b", "1/3", "2/3", 0.0247]], "relaxed_in": "r²SCAN", "starting_structure": "a calculated one from the Alexandria database"}, "ground_state": {"method": "r²SCAN", "program": "dft", "energy_above_hull_meV_per_atom": 0}, "notes_on_the_results": {"notes": ["By their coarse meshes of k-points, the list's energies can be several meV off.", "This is the lowest state found from six collinear starts. The list's distances and energies, per Np, are from rougher runs with fewer k-points, on the structure relaxed from parallel spins. With the two compared states relaxed and with the full k-points, the best other state (spins opposed in all of the pairs at 3.97 Å, none at 4.21 Å and none at 7.30 Å) lies 4.8 meV per Np higher. The list leaves out further states, from +12.6 up.", "Spin–orbit coupling takes the ground state's density of states at the Fermi level from 0.29 to 0.36 per eV per atom."]}}